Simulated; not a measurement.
{"formula": "YPt2Au", "space_group": "P4/mmm", "property": "relaxed structure and formation energy", "method": {"name": "r²SCAN", "program": "our DFT code", "known_error": "On alloys and other crystals with few anions or none in our tests, it missed measured formation enthalpies by 0.05 eV per atom and volumes by 1.5% on average. Its competing phases and elements may have used any of our builds. Put on one zero, their energies agreed within 0.13 meV per atom in nine of ten, but about one magnetic run in fifty ended in another state."}, "notes": ["A learned potential took the relaxation's first steps, and DFT finished it. No distortion of lower symmetry was looked for, except any that an order of spins or orbitals brings, so the crystal may be unstable against one.", "The values with spin–orbit coupling rest on a further run, with no atom moved. All the others leave it out. In our tests on six compounds, our DFT code and VASP differed by 0.01 eV per atom on average in the coupling's effect on the formation energy.", "The hull is built from a list of measured and predicted phases of these elements, in the same method. Most of those were relaxed by a learned potential and then loosely by DFT, which in a few left the potential's cell as it was.", "In our tests the cohesive energies of 22 transition metals missed by 0.4 eV per atom on average, and a compound carries its elements' errors in proportion.", "The states at the Fermi level are averaged over about 0.1 eV.", "The formation energy is relative to hcp Y (ferromagnetic in r²SCAN, unlike the real metal; the moments lower that metal by about 40 meV per Y atom), fcc Pt and fcc Au.", "Our list of phases has no other structure of this formula, so none was compared."], "values": {"formation_energy_eV_per_atom": -0.959, "energy_above_hull_meV_per_atom": 16, "cohesive_energy_eV_per_atom": 5.69, "band_gap_eV": 0.0, "states_at_fermi_level_per_eV_per_atom": 0.2, "unenhanced_sommerfeld_coefficient_mJ_per_K2_per_mol_of_atoms": 0.48, "density_g_per_cm3": 15.75, "volume_Å3_per_atom": 17.82, "magnetic_order": "none", "formation_energy_with_spin_orbit_eV_per_atom": -0.934, "band_gap_with_spin_orbit_eV": 0.0, "states_at_fermi_level_with_spin_orbit_per_eV_per_atom": 0.2, "dimensions_of_bonding": 3, "is_polar": false, "nearest_neighbours_Å": {"Pt–Au": 2.91, "Y–Pt": 2.91}, "neighbours": {"Y": "8 Pt at 2.91 Å and 4 Au at 2.97 Å [cuboctahedron]", "Pt": "4 Y at 2.91 Å, 4 Au at 2.91 Å and 4 Pt at 2.97 Å [cuboctahedron]", "Au": "8 Pt at 2.91 Å and 4 Y at 2.97 Å [cuboctahedron]"}, "lowest_mixture_of_other_formulas": [{"formula": "Y2Pt5Au", "space_group": "Pbam", "share_of_atoms": 0.8, "formation_energy_eV_per_atom": -1.029, "structure_is_from": "Alexandria"}, {"formula": "YAu3", "space_group": "Pmmn", "share_of_atoms": 0.2, "formation_energy_eV_per_atom": -0.759, "structure_is_from": "the Materials Project"}], "energy_above_that_mixture_meV_per_atom": 16}, "structure": {"cell": {"a": 4.202, "c": 4.036}, "sites": [["Y", "1a", 0, 0, 0], ["Pt", "2e", 0, 0.5, 0.5], ["Au", "1c", 0.5, 0.5, 0]], "relaxed_in": "r²SCAN", "before_relaxation": {"source": "a calculated one from the Alexandria database", "space_group": "P4/mmm", "cell": {"a": 4.249, "c": 4.046}, "sites": [["Y", "1a", 0, 0, 0], ["Pt", "2e", 0, 0.5, 0.5], ["Au", "1c", 0.5, 0.5, 0]]}}, "notes_on_the_results": {"notes": ["No lower state came from starting with parallel spins.", "Its electrons could fill whole bands, but these overlap the next by at least 1.55 eV."]}, "run_times": {"relaxation_and_ground_state": ["The learned potential PET-MAD, first guess at the structure, which DFT may not use (4 atoms): 12 s on 4 vCPUs (AMD EPYC).", "Our DFT code, r²SCAN single point, 4 runs (4 atoms): from 5 s (432 k-points, light settings) to 7 s (432 k-points, spin-polarised, light settings) on 4 vCPUs (AMD EPYC), summing to 23 s.", "Our DFT code, r²SCAN relaxation (4 atoms, 500 k-points, 5 steps): 9 s on 4 vCPUs (AMD EPYC).", "Our DFT code, r²SCAN relaxation (4 atoms, 2,816 k-points, 4 steps): 10 s on 16 vCPUs (AMD EPYC).", "Our DFT code, r²SCAN single point with band energies (4 atoms, 588 k-points, bands at 270 k-points): 12 s on 4 vCPUs (AMD EPYC).", "Our DFT code, r²SCAN single point with density of states (4 atoms, 2,000 k-points): 15 s on 4 vCPUs (AMD EPYC).", "Our DFT code, r²SCAN+SOC single point with density of states (4 atoms, 2,000 k-points): 17 s on 16 vCPUs (AMD EPYC).", "Together these used 12 vCPU-minutes."]}}